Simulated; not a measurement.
{"formula": "Fe4N", "space_group": "Pm-3m", "property": "relaxed structure and ground state", "method": {"name": "rVV10", "program": "VASP 6.6.1", "in_general": "The crystal is relaxed with density functional theory in VASP, a plane-wave PAW code, using rVV10, a nonlocal van der Waals functional, with spin. DFT starts from a learned potential's guess (PET-MAD or PET-OMat) where that lies near the starting structure, and from the starting structure too where the guess goes far. A few collinear magnetic orders are tried wherever a moment survives, and the relaxation keeps the starting symmetry unless such an order lowers it. All this is at 0 K, for perfectly ordered crystals, without zero-point energy, spin–orbit coupling or a Hubbard U. VASP gives the energies, forces and stresses, and our own optimiser moves the atoms and the cell, with the stress corrected for the finite cutoff.", "caveats": ["This functional's exchange is a GGA's, which makes a magnetic insulator's gap far too narrow, or closes it. In our test rev-vdW-DF2 gave NiCl₂ 1.0 eV, where HSE06 gave 4.2.", "This is the accepted structure, with N in an octahedron of Fe. It has also been described in P-43m."]}, "notes": ["This functional's exchange is a GGA's, which makes a magnetic insulator's gap far too narrow, or closes it. In our test rev-vdW-DF2 gave NiCl₂ 1.0 eV, where HSE06 gave 4.2."], "values": {"volume_Å3_per_atom": 11.04, "density_g_per_cm3": 7.14, "formation_energy_eV_per_atom": 0.004, "band_gap_eV": 0.0, "magnetic_order": "ferromagnetic", "net_spin_moment_μB_per_formula_unit": 9.8, "largest_atomic_spin_moment_μB": 2.96}, "structure": {"cell": {"a": 3.808}, "sites": [["Fe", "1a", 0, 0, 0], ["Fe", "3c", 0, 0.5, 0.5], ["N", "1b", 0.5, 0.5, 0.5]], "relaxed_in": "rVV10", "starting_structure": "a calculated one from the Alexandria database", "before_relaxation": {"space_group": "Pm-3m", "cell": {"a": 3.793}, "sites": [["Fe", "1a", 0, 0, 0], ["Fe", "3c", 0, 0.5, 0.5], ["N", "1b", 0.5, 0.5, 0.5]]}}, "notes_on_the_results": {"notes": ["Relaxed Fe₄N: space group Pm-3m, 5 atoms in the primitive cell, 11.04 Å³ per atom, 7.14 g/cm³", "Neighbours: Fe1 has 12 Fe at 2.69 Å [cuboctahedron]. Fe2 has 2 N at 1.90 Å (180° apart) and 12 Fe at 2.69 Å. N has 6 Fe at 1.90 Å [NFe₆ octahedron].", "Formation energy: 0.004 eV per atom, from ferromagnetic bcc Fe (space group Im-3m) and N₂ molecules.", "Magnetism: ferromagnetic, with a net moment of 9.80 μB per formula unit (μ₀M = 2.068 T). The pairs that N bridges at over 140° are Fe–N–Fe at 3.81 Å (180°). The moments within atomic spheres, whose radii are about 0.4 of each atom's shortest bond and so grow with it, are Fe1 2.96, Fe2 2.14, N 0.05 μB.", "This is the lowest state found from 16 collinear starts. On the structure relaxed from parallel spins, rougher runs with fewer k-points give the states these energies in meV per Fe, by the share of pairs that are opposed: parallel, 0; 1/3 of Fe1–Fe2 at 2.69 Å, 2/3 of Fe2–Fe2 at 2.69 Å and 1/3 of bridged Fe2–Fe2 at 3.81 Å, +34; 1/3 of Fe1–Fe2 at 2.69 Å, 1/3 of Fe2–Fe2 at 2.69 Å and 1/3 of bridged Fe2–Fe2 at 3.81 Å, +52; half of Fe1–Fe2 at 2.69 Å, half of Fe2–Fe2 at 2.69 Å and all of bridged Fe2–Fe2 at 3.81 Å, +137. With each relaxed and with the full k-points, the best other state lies 9.1 meV per Fe higher. The best other state turns over less often than the simplest orders do, as with two layers up and two down, or unevenly, as with one spin in four. The lowest of those simplest orders lies at +152 meV per Fe in the rougher runs. The list leaves out further states, from +54 up.", "Band gap (rVV10): none, so it is a metal. The density of states at the Fermi level, averaged over about 0.1 eV, is 1.01 per eV per atom. Its spin polarisation is 52%, in favour of the minority spin."]}, "run_times": {"this_calculation": ["The learned potential PET-OMat, first guess at the structure, which DFT may not use (5 atoms): 9 s on 4 vCPUs (AMD EPYC).", "VASP, rVV10 single point, 21 runs: from 29 s (5 atoms, 432 k-points, spin-polarised, light settings) to 39 min (10 atoms, 216 k-points, spin-polarised, light settings) on 16 vCPUs, summing to 1.8 h.", "VASP, rVV10 single point (20 atoms, 108 k-points, spin-polarised, light settings): 5.6 min on 32 vCPUs (AMD EPYC).", "The learned potential PET-OMat, finite-difference Hessian to precondition DFT's relaxation, 7 runs: from 6 s to 10 s (both of those: 5 atoms) on 4 vCPUs (AMD EPYC), summing to 56 s.", "VASP, rVV10 relaxation, 8 runs (spin-polarised): from 2.0 min (5 atoms, 500 k-points, 3 steps) to 31 min (10 atoms, 192 k-points, 6 steps) on 16 vCPUs (AMD EPYC), summing to 2.0 h.", "VASP, rVV10 single point with band energies (5 atoms, 864 k-points, bands at 85 k-points, spin-polarised): 1.9 min on 16 vCPUs (AMD EPYC).", "Together these used 65 vCPU-hours."]}}